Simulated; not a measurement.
{"formula": "ZrTaZn4", "space_group": "F-43m", "property": "magnetic ground state among collinear orders", "method": {"name": "r²SCAN", "program": "dft", "known_error": "On metals with no moment on V to Ni or in an f shell in our tests, it told rightly whether a magnet has a net moment or is an antiferromagnet in 4 of 7, gave moments to 7 of 18 that have no magnetic order, and made weak magnets' moments several times too large. Its competing phases and elements may have used any of our builds. Put on one zero, their energies agreed within 0.13 meV per atom in nine of ten, but about one magnetic run in fifty ended in another state."}, "notes": ["The moments are spins alone, and a site's is that within a sphere whose radius is about 0.4 of its atom's shortest bond.", "The values with spin–orbit coupling rest on a further run, with no atom moved and the spins started along c. All the others leave it out.", "The magnetic orders were compared without spin–orbit coupling, which is strong on Ta, and can change which is lowest.", "r²SCAN can give a metal moments that are too large, or that the real one lacks, and can choose the wrong order."], "caution": "Some of these results are doubtful; see the notes after them.", "values": {"magnetic_order": "antiferromagnetic", "kind_of_order_is_decided_in_this_method": true, "net_moment_μB_per_formula_unit": 0.0, "site_moments_μB": {"Zr": [0.37, -0.37], "Ta": [0.66, -0.66]}, "with_spin_orbit": {"sizes_of_spin_moments_μB": {"Zr": 0.33, "Ta": 0.62}}, "without_it_on_the_same_k_points": {"sizes_of_spin_moments_μB": {"Zr": 0.34, "Ta": 0.64}}, "list_of_orders": [{"order": "the ground state's order (spins opposed in 1/4 of the Ta–Zr pairs at 3.12 Å and half of the Ta–Ta pairs at 5.09 Å)", "energy_meV_per_magnetic_atom": -21}, {"order": "parallel spins (0.1 μB on Zr and 0.2 to 0.8 μB on Ta)", "energy_meV_per_magnetic_atom": -2.3}, {"order": "spins opposed in half of the Ta–Zr pairs at 3.12 Å and 2/3 of the Ta–Ta pairs at 5.09 Å (0.2 μB on Zr and 0.5 μB on Ta)", "energy_meV_per_magnetic_atom": -0.5}, {"order": "parallel spins", "energy_meV_per_magnetic_atom": 0}]}, "structure": {"cell": {"a": 7.197}, "sites": [["Zr", "4a", 0, 0, 0], ["Ta", "4c", 0.25, 0.25, 0.25], ["Zn", "16e", 0.6245, 0.6245, 0.6245]], "relaxed_in": "r²SCAN", "starting_structure": "a calculated one from the Alexandria database"}, "ground_state": {"method": "r²SCAN", "program": "dft", "energy_above_hull_meV_per_atom": 44}, "notes_on_the_results": {"notes": ["By their coarse meshes of k-points, the list's energies can be several meV off.", "Spins are opposed in 1/4 of the Ta–Zr pairs at 3.12 Å. The spins form (111) layers 1.0 to 3.1 Å apart, two up and two down.", "This is the lowest state found from eight collinear starts. The list's distances and energies, per Zr or Ta atom, are from rougher runs with fewer k-points, on the structure relaxed from parallel spins. With the two compared states relaxed and with the full k-points, this state lies 23 meV per Zr or Ta atom below the state that is the list's zero. The list leaves out the state without moments, which lies at +16.1.", "In its magnetic order, a distortion strains the crystal by up to 0.8% and shifts atoms by up to 0.02 Å, which is averaged out in the structure that is given."]}}